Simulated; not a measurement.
{"formula": "LaAgSn", "space_group": "P-6m2", "property": "optical response and colour of a metal", "method": {"name": "r²SCAN", "program": "dft", "known_error": "In our tests on 21 metals, its reflectance near 633 nm missed the measured one by 4 percentage points in the median, but by 19 to 28 in copper, TiN and AuAl₂, and in an earlier test by 38 in VN."}, "notes": ["The spectrum is that of independent particles, without local fields or spin–orbit coupling. The free electrons' damping isn't calculated, but taken as 0.1 eV. The transitions between bands are smeared by 0.1 eV, and their lifetimes, which would smooth peaks and dips, are left out.", "A reflectance is a flat surface's at normal incidence, and the colour is that of its mirror reflection in daylight. They and ε are means over polarisations. The film is free-standing and has that mean ε, and the sunlight is AM1.5G. The sphere is far smaller than the wavelength, and a value for a range is a mean over photon energy. The dip is the lowest clear local minimum from 390 to 750 nm, and its place is only rough.", "r²SCAN puts the filled d bands of Ag too high, so any transitions from them begin too low, in a true metal by some tenths of an eV. r²SCAN misplaces the f levels of La, so the transitions from or to them are unreliable.", "The lowest plasmon is taken as the first energy at which ε₁ rises through zero with an ε₂ under 2, or under 5 if that zero is sharp. The strongest peak of energy loss can lie far higher."], "caution": "The crystal's structure or ground state is in some doubt; see the notes after the results.", "values": {"unscreened_plasma_energy_of_free_electrons_eV": 3.25, "least_unscreened_plasma_energy_over_polarisations_eV": 2.5, "polarisation_of_plasmon_and_onset": "along c", "lowest_plasmon_eV": 7.45, "interband_onset_eV": null, "reflectance_percent": {"450 nm": 41, "550 nm": 49, "633 nm": 46, "650 nm": 47}, "permittivity_at_633_nm": {"ε1": 2.6, "ε2": 16}, "dip_in_reflectance": {"wavelength_nm": 460, "reflectance_percent": 41}, "interband_ε2": {"0.5 eV": 33, "0.75 eV": 22, "1 eV": 13, "1.25 eV": 14, "1.5 eV": 26, "2 eV": 16, "3 eV": 12, "5 eV": 8.2}, "colour_CIELAB": {"L*": 75, "a*": -3, "b*": 7, "C*": 8}, "sunlight_absorbed_by_an_opaque_piece_percent": 49, "daylight_through_a_10_nm_film_percent": 29, "width_of_hyperbolic_range_eV": 0.49, "absorption_of_a_small_sphere_in_water_um2_per_um3": {"400 to 700 nm": 17, "700 to 1350 nm": 5.5}, "mean_interband_ε2_from_800_to_2500_nm": 20}, "structure": {"cell": {"a": 4.812, "c": 4.01}, "sites": [["La", "1a", 0, 0, 0], ["Ag", "1d", "1/3", "2/3", 0.5], ["Sn", "1f", "2/3", "1/3", 0.5]], "relaxed_in": "r²SCAN", "starting_structure": "a guess, made by putting other elements into a known structure and scaling its cell"}, "ground_state": {"method": "r²SCAN", "program": "dft", "energy_above_hull_meV_per_atom": 74, "magnetic_order": "none"}, "notes_on_the_results": {"notes": ["The free electrons' plasma energy is 3.25 eV (2.5 across c and 4.4 along c). The plasmon is given for light polarised along c, where the crystal conducts best. That polarisation's ε₁ first rises through zero at 1.56 eV, but with an ε₂ of 9.4 that is too damped to count as a plasmon. The lowest zero that is sharp, or has little loss, is the plasmon at 7.45 eV. By axis, the lowest plasmons are: none under 8 eV (a zero at 0.42 eV is too damped) across c and 7.45 eV (a zero at 1.56 eV is too damped) along c.", "Up to 8 eV, the mean ε₂ of the transitions between bands has local peaks of 36 at 0.6 eV, 29 at 1.6 eV and 4.3 at 6.9 eV. For light polarised along c, the ε₂ of the transitions between bands is already over 1 at 0.3 eV, the lowest energy that is looked at, so no onset is given. A clear window, in which it stays under 1 just above the plasmon, is looked for only where the plasmon lies under 5 eV.", "At 633 nm, depending on the polarisation, it reflects 50% across c and 40% along c, a contrast of 10 points.", "The absorption of a small sphere of it in water has no strong, clear peak between 0.5 and 5 eV, but rises to 66 μm² per μm³ by 5 eV. The sphere's plasmon needs ε₁ near −3.5 and a small ε₂.", "From 0.82 eV to 1.31 eV the crystal is hyperbolic: ε₁ is negative for one polarisation and positive for another, and in both larger in size than ε₂. The loss matters least at 1.02 eV, where ε is 23 + 12i across c and −28 + 15i along c. Its lower end is set by the negative ε₁, and just beyond it ε is −43 + 44i along c. Its upper end is set by the negative ε₁, and just beyond it ε is −8.2 + 8.5i along c.", "The remaining notes are on the crystal's structure and ground state.", "The crystal lies 74 meV per atom above another structure of this formula, one built by analogy with a form of PrAgSn, in space group P6_3mc."]}, "run_times": {"this_property": ["r²SCAN single point with independent-particle optics (3 atoms, 891 k-points, 58 bands, k·p interpolation between the k-points): 52 s on 4 vCPUs (Intel Xeon)."]}}